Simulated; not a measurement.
{"formula": "ZnZrN2", "space_group": "P3m1", "property": "surface energy and band edges", "of": {"face": "(1 0 -1 1)", "terminations": ["N, with Zr at 0.37 Å beneath it as cut", "Zn, with N at 0.36 Å beneath it as cut"]}, "method": {"name": "r²SCAN on a slab", "program": "dft"}, "notes": ["The cut breaks 10.2 Zr–N (2.13 to 2.33 Å) and 5.1 Zn–N (2.14 Å) bonds per nm², for the two new faces together.", "The slab's two sides differ, so its energy and stress are their means, and any pair of numbers is in the order of the terminations.", "The slab is bare and stoichiometric. A learned potential (PET-OMat) chose its cut.", "The remaining notes are on the crystal's structure and ground state.", "The gap in r²SCAN is typically 20 to 30% too narrow, by our tests."], "caution": "Some of these results are doubtful; see the notes after them.", "structure": {"cell": {"a": 3.279, "c": 5.274}, "sites": [["Zn", "1a", 0, 0, 0], ["Zr", "1b", "1/3", "2/3", 0.4479], ["N", "1a", 0, 0, 0.6332], ["N", "1c", "2/3", "1/3", 0.1898]], "relaxed_in": "r²SCAN", "starting_structure": "a calculated one from the Materials Project", "slab": {"atoms": 32, "thickness_A": 20.0, "surface_cell": {"a": 3.28, "b": 6.21, "gamma": 74.7}}}, "values": {"mean_surface_energy_J_per_m2": null, "ionisation_energy_eV": null, "electron_affinity_eV": null}, "ground_state": {"method": "r²SCAN", "program": "dft", "energy_above_hull_meV_per_atom": 0, "magnetic_order": "none"}, "notes_on_the_results": {"notes": ["As cut, the slab has an electric field inside, from a polar cut or from charge that passes between its sides, and it wasn't relaxed. Another termination of this face needn't have one. Such a field tilts a slab's levels, and makes its energy depend on its thickness. So its figures are unreliable, and none is given as a value."], "on_the_method": {"known_error": "None applies, since it gives no value."}}, "run_times": {"this_property": ["The learned potential PET-OMat, first guess at the structure, which DFT may not use (4 atoms): 9 s on 4 vCPUs (AMD EPYC).", "The learned potential PET-OMat, screening and relaxations of candidate slabs, 5 runs (at most 128 atoms): from 33 s (1 face) to 4.7 min (12 faces) on 16 vCPUs, summing to 8.5 min.", "r²SCAN single point, 9 runs: from 15 s (40 atoms, 21 k-points, cell with vacuum) to 2.1 min (32 atoms, 153 k-points, cell with vacuum) on 16 vCPUs (AMD EPYC), summing to 8.4 min.", "r²SCAN single point, 9 runs: from 5 s (4 atoms, 240 k-points) to 63 s (4 atoms, 4,080 k-points) on 4 vCPUs, summing to 3.6 min.", "r²SCAN relaxation in a fixed cell, 2 runs (12 k-points, cell with vacuum): 14 s (28 atoms, 5 steps) and 22 s (44 atoms, 6 steps) on 16 vCPUs (AMD EPYC).", "r²SCAN single point with band energies (44 atoms, 16 k-points, bands at 38 k-points, cell with vacuum): 57 s on 16 vCPUs (AMD EPYC).", "r²SCAN single point with band energies, 2 runs (4 atoms, bands at 1 k-point): 5 s (240 k-points) and 5 s (196 k-points) on 4 vCPUs (AMD EPYC).", "HSE06 single point with band energies, 2 runs (4 atoms, 240 k-points): 7 s (bands at 1 k-point) and 10 s (bands at 2 k-points) on 16 vCPUs (AMD EPYC).", "HSE06 single point (28 atoms, 9 k-points, cell with vacuum): 3.5 min on 16 vCPUs (AMD EPYC).", "Together these used 6.2 vCPU-hours.", "These runs were for 5 cuts of its faces together."]}}